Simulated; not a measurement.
{"formula": "Y4RuPt3", "space_group": "P4/mmm", "property": "Bader charges", "method": {"name": "r²SCAN, with Bader's analysis of the density", "program": "our DFT code", "known_error": "In our tests on over 100 crystals, our DFT code's and VASP's mean charges of an element differed by 0.01 e in the median, and by about 0.3 e at most, in perchlorates, where our DFT code's match a calculation with all the electrons."}, "notes": ["Sites are numbered by element in the order of the structure's list, and are given only where an element's atoms differ by 0.05 e or more.", "A Bader charge is not an oxidation state: in a salt it's usually smaller, and in an alloy it also counts how the atoms share the space.", "Our own script averages the atoms' charges, and gives any maximum of the density on a bond between two like atoms of a non-metal or metalloid to those atoms.", "Electrons between the atoms, as in an electride, count as an atom's unless the density has a maximum there.", "The values leave out spin–orbit coupling."], "values": {"mean_charges_e": {"Y": 1.69, "Ru": -1.64, "Pt": -1.7}, "charges_of_unlike_sites_e": {"Y1": 1.62, "Y2": 1.76}, "mean_basin_volumes_Å3": {"Y": 14.3, "Ru": 25.7, "Pt": 27.4}}, "structure": {"cell": {"a": 3.45, "c": 13.898}, "sites": [["Y", "2g", 0, 0, 0.1197], ["Y", "2g", 0, 0, 0.373], ["Ru", "1c", 0.5, 0.5, 0], ["Pt", "1d", 0.5, 0.5, 0.5], ["Pt", "2h", 0.5, 0.5, 0.2478]], "relaxed_in": "r²SCAN", "starting_structure": "a calculated one from the Alexandria database"}, "ground_state": {"method": "r²SCAN", "program": "our DFT code", "energy_above_hull_meV_per_atom": 40, "magnetic_order": "none"}, "run_times": {"this_property": ["Our DFT code, r²SCAN single point with Bader charges (8 atoms, 588 k-points): 20 s on 4 vCPUs (AMD EPYC)."]}}